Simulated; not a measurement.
{"formula": "Tl6TeO6", "space_group": "R-3", "property": "lattice thermal conductivity", "of": {"temperature_K": 300}, "method": {"name": "the phonons' Boltzmann equation with three-phonon, four-phonon and isotope scattering, and wave-like tunnelling between branches, on forces from r²SCAN", "program": "The DFT code, phono3py 4.13 and FourPhonon 1.3, with our own scripts for the force constants", "known_error": "In our test of r²SCAN near 300 K on 7 crystals with such strongly damped phonons, it was typically a factor of 1.4 from the measured value, and mostly too low."}, "notes": ["The crystal is taken as perfectly ordered, and any mixing of its elements on one kind of site, as in a solid solution, would usually lower the conductivity, and greatly if their masses differ widely.", "The conductivity is a mean over directions, for the perfect lattice as it is at 0 K, whether or not that survives to this temperature.", "The force constants were fitted to the forces in 108 randomly displaced supercells, with Born charges found by perturbation theory with r²SCAN.", "The strongest bonds set the cubic forces' share, which says little of a loosely held atom.", "The carriers' medians are weighted by the heat that each mode carries, and that of the free path needn't be the product of the other two. These medians follow whichever modes still carry the heat, so more scattering can raise them.", "Branches are counted from the lowest at each wavevector.", "The phonons' mesh has 525 wavevectors, and a listed mode's share of the heat is that of all its equivalent wavevectors together. The modes nearest Γ also stand for the longer waves that the mesh misses, so their shares, and those of the lowest frequencies, depend on the mesh. The four-phonon rates are sampled at random, so the lifetime and share of a mode that is scattered mostly that way can be far off.", "Tunnelling between branches is in the conductivity, and is left out of the shares of the heat and of the medians.", "Wavevectors q are in the reciprocal axes of the conventional cell. After ≡ comes the shortest equivalent one.", "The vibrations are calculated without spin–orbit coupling, which can shift them with such heavy atoms.", "The remaining notes are on the crystal's structure and ground state.", "The gap in r²SCAN is typically 20 to 30% too narrow, by our tests."], "caution": "Some of these results are doubtful; see the notes after them.", "values": {"conductivity_W_per_m_K": 0.58, "conductivity_by_axis_W_per_m_K": {"a": 0.59, "b": 0.59, "c": 0.56}, "isotopically_pure_conductivity_W_per_m_K": 0.58, "conductivity_in_100_nm_grains_W_per_m_K": 0.55, "conductivity_by_axis_within_one_100_nm_grain_W_per_m_K": {"a": 0.56, "b": 0.56, "c": 0.52}, "frequency_below_which_heat_is_carried_in_100_nm_grains_cm-1": {"50%": 27, "90%": 375}, "percent_of_heat_by_the_lowest_three_branches_in_100_nm_grains": 54, "lattice_thermal_diffusivity_mm2_per_s": 0.31, "isochoric_heat_capacity_MJ_per_m3_K": 1.87, "heat_carriers": {"median_free_path_nm": 3.5, "median_speed_km_per_s": 1.1, "median_lifetime_ps": 3.7, "percent_of_heat_capacity_that_carries_half_the_heat": 1.9}, "frequency_below_which_heat_is_carried_cm-1": {"50%": 25, "90%": 370}, "percent_of_heat_by_frequency_cm-1": {"0 to 50": 71, "50 to 100": 8, "100 to 150": 4, "150 to 200": 1, "200 to 250": 0, "250 to 300": 2, "300 to 350": 0, "350 to 400": 7, "400 to 450": 4, "over 450": 2}, "percent_of_heat_by_branch": {"1": 16, "2": 24, "3": 17, "4": 3, "5": 3, "6": 2, "7 to 39": 35}, "modes_that_carry_the_most_heat": [{"branch": 3, "at": "q = (1/5, 0, 0)", "equivalent_wavevectors": 6, "frequency_cm-1": 18, "speed_km_per_s": 2.2, "lifetime_ps": 9.6, "percent_of_heat": 5.0}, {"branch": 2, "at": "q = (1/5, 0, 0)", "equivalent_wavevectors": 6, "frequency_cm-1": 10, "speed_km_per_s": 1.4, "lifetime_ps": 20, "percent_of_heat": 4.0}, {"branch": 3, "at": "q = (0, 1/5, 1/7)", "equivalent_wavevectors": 6, "frequency_cm-1": 22, "speed_km_per_s": 2.1, "lifetime_ps": 6.8, "percent_of_heat": 2.6}, {"branch": 2, "at": "q = (1/5, 0, 1/7)", "equivalent_wavevectors": 6, "frequency_cm-1": 12, "speed_km_per_s": 1.4, "lifetime_ps": 15, "percent_of_heat": 2.5}, {"branch": 3, "at": "q = (0, 0, 1/7)", "equivalent_wavevectors": 2, "frequency_cm-1": 11, "speed_km_per_s": 2.2, "lifetime_ps": 25, "percent_of_heat": 2.5}, {"branch": 3, "at": "q = (1/5, 0, 1/7)", "equivalent_wavevectors": 6, "frequency_cm-1": 20, "speed_km_per_s": 2.0, "lifetime_ps": 7.2, "percent_of_heat": 2.4}, {"branch": 2, "at": "q = (0, 1/5, 1/7)", "equivalent_wavevectors": 6, "frequency_cm-1": 10, "speed_km_per_s": 1.2, "lifetime_ps": 17, "percent_of_heat": 2.0}, {"branch": 1, "at": "q = (1/5, 0, 1/7)", "equivalent_wavevectors": 6, "frequency_cm-1": 11, "speed_km_per_s": 1.3, "lifetime_ps": 13, "percent_of_heat": 1.9}], "heat_capacity_weighted_anharmonic_linewidth_percent_of_frequency": 6.7, "cubic_forces_at_classical_thermal_displacements_percent_of_harmonic": 18, "four_phonon_percent_of_heat_carrying_phonons_scattering": 25, "tunnelling_percent_of_conductivity": 37}, "structure": {"cell": {"a": 9.647, "c": 9.426}, "sites": [["Tl", "18f", 0.0507, 0.2364, 0.6707], ["Te", "3a", 0, 0, 0], ["O", "18f", 0.1657, 0.1654, 0.8809]], "relaxed_in": "r²SCAN", "starting_structure": "a calculated one from the Materials Project"}, "ground_state": {"method": "r²SCAN", "program": "dft", "energy_above_hull_meV_per_atom": 0, "magnetic_order": "none"}, "notes_on_the_results": {"notes": ["The conductivity would be 25% higher without four-phonon scattering, and unchanged in the relaxation-time approximation.", "Our own correction for the longest sound waves, which phono3py's mesh samples poorly, gives 7% of the conductivity.", "The grains' walls are taken to scatter every phonon. The conductivity in grains includes 0.21 W/(m K) of tunnelling, which was calculated again with the walls' scattering added to the modes' widths. The values by axis within one grain include tunnelling.", "Tunnelling isn't calculated again for the mean values without four-phonon scattering and with one isotope of each element, but is held at 0.21 W/(m K).", "By the fitted force constants, the lowest optical mode at Γ is 30 cm⁻¹, with 100% of its kinetic energy on Tl; and the lowest mode of the waves that double the cell, at q = (0, 0, 3/2) ≡ (0, 1, 1/2), is 25 cm⁻¹, with 99% of its kinetic energy on Tl. Under 40 cm⁻¹ the fit can be off by tens of cm⁻¹, and can hide a weak instability. A mode can be low because its atoms are heavy, so these shares needn't show which atom is held most loosely.", "At 300 K its phonons are strongly damped. Heat then also shifts their frequencies, which is left out, and can change the value by a third or more.", "A separate calculation of its harmonic spectrum, by frozen waves, found no imaginary mode at its own wavevectors.", "The remaining notes are on the crystal's structure and ground state.", "The crystal's relaxation moved far from the starting structure."]}, "run_times": {"this_property": ["Drawing of randomly displaced supercells: 1 s on 4 vCPUs (AMD EPYC).", "r²SCAN single point, 58 runs: from 8 s (65 atoms, 4 k-points) to 26 s (65 atoms, 2×2×2 k-mesh) on 16 vCPUs, summing to 13 min.", "r²SCAN single point, 54 runs: from 14 s (39 atoms, 4 k-points) to 30 s (52 atoms, 4 k-points) on 4 vCPUs, summing to 20 min.", "r²SCAN DFPT permittivity and Born charges with their ground state (13 atoms, 81 k-points, further k-points of its own for the field's response): 19 s on 16 vCPUs (AMD EPYC).", "phono3py and FourPhonon, phonon Boltzmann transport with three-phonon scattering and randomly sampled four-phonon processes, after a fit of force constants to given forces (13 atoms, 525 three-phonon q-points): 5.1 min on 16 vCPUs (AMD EPYC).", "Together these used 6.3 vCPU-hours."]}}